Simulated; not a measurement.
{"formula": "BaSrS2", "space_group": "P4/nmm", "property": "band gap under pressure", "method": {"name": "r²SCAN+rVV10, from cells of slightly less and more volume with the shape and atoms relaxed, at 0 K", "program": "dft", "known_error": "In our tests of r²SCAN on nine mostly stiff crystals without moments, the gap's dE/d ln V was on average 1.0 eV from the measured one and its dE/dP 7 meV per GPa, though a soft crystal's error per GPa can be many times that."}, "notes": ["The remaining notes are on the crystal's structure and ground state.", "The gap in r²SCAN+rVV10 is typically 20 to 30% too narrow, by our tests."], "caution": "The crystal's structure or ground state is in some doubt; see the notes after the results.", "values": {"gap_slope_with_pressure_meV_per_GPa": -38.2, "gap_slope_with_log_volume_eV": 1.9, "least_direct_gap_slope_with_log_volume_eV": 1.9, "hydrostatic_bulk_modulus_GPa": 49.6}, "structure": {"origin_choice": 2, "cell": {"a": 4.404, "c": 12.399}, "sites": [["Ba", "2c", 0.25, 0.25, 0.1291], ["Sr", "2c", 0.25, 0.25, 0.6209], ["S", "2c", 0.25, 0.25, 0.3815], ["S", "2c", 0.25, 0.25, 0.8672]], "relaxed_in": "r²SCAN+rVV10", "starting_structure": "a calculated one from the Open Quantum Materials Database"}, "ground_state": {"method": "r²SCAN+rVV10", "program": "dft", "energy_above_hull_meV_per_atom": 25, "band_gap_eV": 2.57, "magnetic_order": "none"}, "notes_on_the_results": {"notes": ["With 2% less and more volume (steps of 0.02 in ln V), and the shape and atoms relaxed, the pressure changes by +1.04 and −0.95 GPa, which is a bulk modulus of 49.6 GPa. Each 1% of volume changes a by 0.33% and c by 0.33%.", "The r²SCAN+rVV10 gap changes by −39 meV when squeezed and by +37 meV when stretched, so dE/d ln V is 1.90 eV and dE/dP is −38.2 meV per GPa.", "The gap stays direct, so the least direct gap has nearly the same slope.", "The remaining notes are on the crystal's structure and ground state.", "Another structure of this formula, one from Alexandria in space group R-3m, lies 12 meV per atom below the crystal."]}, "run_times": {"this_property": ["r²SCAN+rVV10 relaxation in a fixed cell, 5 runs (8 atoms, 144 k-points): from 8 s (1 step) to 9 s (3 steps) on 16 vCPUs, summing to 44 s.", "r²SCAN+rVV10 single point with band energies, 3 runs (8 atoms, 36 k-points, bands at 30 k-points): 9 s each on 4 vCPUs (AMD EPYC), summing to 27 s.", "Together these used 14 vCPU-minutes."]}}